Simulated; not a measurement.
{"formula": "Ba2SrTi3O9", "space_group": "Cmm2", "property": "elastic stiffness", "method": {"name": "r²SCAN, from the stresses under small strains with the atoms relaxed, at 0 K", "program": "dft", "known_error": "In our tests of r²SCAN on semiconductors and insulators without moments, the bulk modulus was typically 6% from the measured one (167 crystals), and the shear modulus 4%, mostly too high (57)."}, "notes": ["The remaining notes are on the crystal's structure and ground state.", "The gap in r²SCAN is typically 20 to 30% too narrow, by our tests."], "caution": "Some of these results are doubtful; see the notes after them.", "values": {"bulk_modulus_GPa": null, "shear_modulus_GPa": null, "young_modulus_GPa": null, "poisson_ratio": null, "elastically_stable": null, "elastic_constants_GPa": null, "density_g_per_cm3": 5.7}, "structure": {"cell": {"a": 5.593, "b": 16.755, "c": 4.038}, "sites": [["Ba", "4e", 0, 0.333, 0], ["Sr", "2a", 0, 0, 0.0118], ["Ti", "2b", 0, 0.5, 0.5161], ["Ti", "4e", 0, 0.1647, 0.5159], ["O", "2b", 0, 0.5, 0.971], ["O", "4c", 0.25, 0.25, 0.4844], ["O", "4e", 0, 0.1629, 0.9717], ["O", "8f", 0.2469, 0.0817, 0.4788]], "relaxed_in": "r²SCAN", "starting_structure": "a calculated one from the Materials Project"}, "ground_state": {"method": "r²SCAN", "program": "dft", "energy_above_hull_meV_per_atom": 6, "magnetic_order": "none"}, "notes_on_the_results": {"notes": ["Two cells with opposite strains lie on average 0.70 meV per atom lower than they would if their stress were linear in the strain, so the stresses give no reliable elastic constants. That happens where the structure is a shallow saddle at 0 K, so that a small strain of either sign tips its atoms off their places.", "A linear fit to the stresses all the same gives, in GPa, C₁₁ = 298, C₁₂ = 33.0, C₁₃ = 96.2, C₂₂ = 296, C₂₃ = 97.4, C₃₃ = 141, C₄₄ = 85.7, C₅₅ = 84.6, C₆₆ = 95.9 (atoms relaxed under strains of about 1%, x along a and y in the plane of a and b). Hill's mean of those gives a bulk modulus of 128 GPa and a shear modulus of 79.4 GPa. These numbers may be far off, and don't count as results."]}, "run_times": {"this_property": ["r²SCAN relaxation in a fixed cell for the elastic constants, 7 runs (15 atoms, 96 k-points): from 13 s (2 steps) to 45 s (8 steps) on 16 vCPUs (AMD EPYC), summing to 3.3 min."]}}